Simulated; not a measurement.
{"formula": "BaLaFeTiO6", "space_group": "F-43m", "property": "band gap and magnetic moments under pressure", "method": {"name": "r²SCAN+U (U = 2.5 eV on Fe and 1.4 eV on Ti), from cells of slightly less and more volume with the shape and atoms relaxed, at 0 K", "program": "dft", "known_error": "In our tests of r²SCAN on nine mostly stiff crystals without moments, the gap's dE/d ln V was on average 1.0 eV from the measured one and its dE/dP 7 meV per GPa, though a soft crystal's error per GPa can be many times that, and those tests say nothing of a magnet's slopes."}, "notes": ["The remaining notes are on the crystal's structure and ground state.", "In our tests on oxides, the gap in r²SCAN with a U missed measured ones by 0.5 eV on average, and was about as often too wide as too narrow.", "r²SCAN+U can choose the wrong magnetic order, or give one to a crystal that really has none."], "caution": "Some of these results are doubtful; see the notes after them.", "structure": {"cell": {"a": 7.931}, "sites": [["Ba", "4a", 0, 0, 0], ["La", "4b", 0.5, 0.5, 0.5], ["Fe", "4c", 0.25, 0.25, 0.25], ["Ti", "4d", 0.75, 0.75, 0.75], ["O", "24g", 0.5034, 0.25, 0.25]], "relaxed_in": "r²SCAN+U (U = 2.5 eV on Fe and 1.4 eV on Ti)", "starting_structure": "a calculated one from the Materials Project"}, "values": {"gap_slope_with_pressure_meV_per_GPa": null, "gap_slope_with_log_volume_eV": null, "least_direct_gap_slope_with_log_volume_eV": null, "log_moment_slope_with_log_volume": null, "hydrostatic_bulk_modulus_GPa": null}, "ground_state": {"method": "r²SCAN+U", "program": "dft", "energy_above_hull_meV_per_atom": 51, "band_gap_eV": 2.45, "magnetic_order": "antiferromagnetic"}, "notes_on_the_results": {"notes": ["Under pressure the cell's shape doesn't follow smoothly, so the numbers that follow may be far off, and don't count as results. With 2% less and more volume (steps of 0.02 in ln V), and the shape and atoms relaxed, in the same magnetic order, the pressure changes by +4.00 and −1.77 GPa, which is a bulk modulus of 144 GPa. The r²SCAN+U gap changes by +3 meV when squeezed and by +40 meV when stretched. Those make no single slope. The squeezed side alone gives a dE/d ln V of −0.13 eV and the stretched side 2.02, and neither counts as a result. The least direct gap changes by +5 meV when squeezed and by +61 meV when stretched. Those make no single slope. The squeezed side alone gives a dE/d ln V of −0.25 eV and the stretched side 3.06, and neither counts as a result. The integral of the spin density's size, which is 0.50 μB per atom, changes by −0.14% when squeezed and by +0.24% when stretched, so d ln m/d ln V is 0.09.", "A small strain leads to a lower energy, so the structure may be unstable, and these results are for it with its symmetry kept."]}, "run_times": {"this_property": ["r²SCAN+U relaxation in a fixed cell, 7 runs (20 atoms, 196 k-points, spin-polarised): from 29 s (2 steps) to 84 s (8 steps) on 16 vCPUs (AMD EPYC), summing to 7.1 min.", "r²SCAN+U single point with band energies, 3 runs (20 atoms, 196 k-points, bands at 26 k-points, spin-polarised): 18 to 24 s each on 16 vCPUs (AMD EPYC), summing to 64 s.", "Together these used 2.2 vCPU-hours."]}}